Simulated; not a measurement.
{"formula": "EuGa2Te4", "space_group": "Cccm", "property": "band gap", "method": {"name": "HSE06, without phonons or spin–orbit coupling", "program": "our DFT code", "known_error": "In our tests on three rock-salt chalcogenides of divalent europium, HSE06's gap was 1 to 1.5 eV narrower than the measured one, and we have no test on its other compounds."}, "notes": ["Whether the gap is direct is judged in the zone of the magnetic cell, which is twice as large as the crystal's primitive cell and folds its bands.", "With divalent europium this gap depends on the code: VASP's is usually about 0.3 eV narrower than our DFT code's.", "Spin–orbit coupling, which is left out, may narrow this gap.", "In our tests on 257 tellurides, it took 0.2 eV off the gap in the median, and up to 0.6.", "HSE06 with spin–orbit coupling isn't set up here for magnets.", "The remaining notes are on the crystal's structure and ground state.", "r²SCAN can make the volume of a compound of divalent Eu 5% too small."], "caution": "The crystal's structure or ground state is in some doubt; see the notes after the results.", "structure": {"cell": {"a": 6.726, "b": 11.493, "c": 11.546}, "sites": [["Eu", "4a", 0, 0, 0.25], ["Ga", "8l", 0.0014, 0.2591, 0], ["Te", "8k", 0.25, 0.25, 0.1768], ["Te", "8l", 0.2359, 0.9264, 0]], "relaxed_in": "r²SCAN+rVV10", "starting_structure": "a calculated one from the Materials Project"}, "values": {"band_gap_eV": 0.82, "gap_type": "direct", "least_direct_gap_eV": 0.82, "band_gap_with_spin_orbit_eV": null}, "measured": ["Measured on EuGa2Te4 (Imma): band gap 1.1 eV (powder, 295 K, diffuse reflectance)."], "ground_state": {"method": "r²SCAN+rVV10", "program": "our DFT code", "energy_above_hull_meV_per_atom": 0, "band_gap_eV": 0.0, "band_gap_with_spin_orbit_eV": 0.0, "magnetic_order": "antiferromagnetic", "kind_of_order_is_decided_in_this_method": false}, "notes_on_the_results": {"notes": ["The structure was relaxed as a metal's, since r²SCAN+rVV10 leaves it no gap.", "The remaining notes are on the crystal's structure and ground state.", "Learned potentials relaxed some other structures of this formula and put them higher, and DFT didn't calculate them, so one may still be lower.", "The magnetic order is undecided, since the lowest states are too close to rank with confidence.", "r²SCAN puts europium's filled 4f states too high, which often closes a gap. In that functional the crystal's electrons nearly fill whole bands, so the real one may well be a semiconductor.", "Spin–orbit coupling takes the ground state's density of states at the Fermi level from 0.23 to 0.00 per eV per atom.", "r²SCAN+rVV10 can choose the wrong magnetic order in a metal."]}, "run_times": {"this_property": ["Our DFT code, HSE06 single point with band energies, 2 runs (28 atoms, 8 k-points, spin-polarised): 1.7 min (bands at 4 k-points) and 2.8 min (bands at 12 k-points) on 32 vCPUs (AMD EPYC).", "Our DFT code, PBEsol+U single point, 2 runs (28 atoms, 4 k-points, spin-polarised): 16 to 18 s each on 4 vCPUs (AMD EPYC).", "Our DFT code, PBEsol+U search for the lowest filling of the orbitals (28 atoms, 4 k-points, spin-polarised, light settings): 1.9 min on 4 vCPUs (AMD EPYC).", "Our DFT code, HSE06 single point with band energies (28 atoms, 8 k-points, bands at 12 k-points, spin-polarised): 35 min on 32 vCPUs (AMD EPYC).", "Together these used 21 vCPU-hours."]}}